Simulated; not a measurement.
{"formula": "ZrP2S6", "space_group": "P4_2/m", "property": "point defect", "of": {"defect": "Br on S's site", "site": ["S", "8k", 0.207, 0.3066, 0.1791]}, "method": {"name": "r²SCAN supercell at one k-point, searched from several starting structures in PBEsol, corrected for its size, and set against HSE06's band edges", "program": "VASP 6.6.1, with our DFT code for the band edges and the permittivity, and pydefect 0.10.1 for the correction", "known_error": "Twenty donors' levels were 0.15 eV from measured ones on average, but the seven deeper than 0.1 eV were 0.4 off and the worst 1.4; formation energies were 0.5 eV off for Schottky and Frenkel pairs, nearly all in halides, and a like calculation of neutral oxygen vacancies was 0.8 eV off."}, "notes": ["The remaining notes are on the crystal's structure and ground state.", "The gap in r²SCAN is typically 20 to 30% too narrow, by our tests."], "caution": "Some of these results are doubtful; see the notes after them.", "structure": {"cell": {"a": 6.8, "c": 9.548}, "sites": [["Zr", "2e", 0, 0, 0.25], ["P", "4j", 0.0554, 0.3431, 0], ["S", "4j", 0.1807, 0.8405, 0], ["S", "8k", 0.207, 0.3066, 0.1791]], "relaxed_in": "r²SCAN", "starting_structure": "a calculated one from the Materials Project"}, "values": {"host_band_gap_eV": 2.5, "stable_charges": null, "transition_levels": [{"charges": "+1/0", "above_valence_band_eV": null, "below_conduction_band_eV": null}, {"charges": "0/-1", "above_valence_band_eV": null, "below_conduction_band_eV": null}], "formation_energy_with_fermi_level_at_valence_band_top_eV": {"+1": -0.12, "0": null, "-1": 3.44}, "formation_energy_with_fermi_level_in_mid_gap_eV": null, "growth_for_these_energies": {"favours_the_defect": "most", "chemical_potentials_from_elements_at_0_K_eV": {"Br": -1.08, "S": -0.45}, "in_equilibrium_with": ["Br₂ gas at 1000 K and 1 bar", "elemental P", "solid ZrS₂ from the Materials Project"]}, "unpaired_electrons": {"+1": 0, "0": 1, "-1": 0}}, "ground_state": {"method": "r²SCAN", "program": "our DFT code", "energy_above_hull_meV_per_atom": 0, "magnetic_order": "none"}, "notes_on_the_results": {"notes": ["Charges from +1 to −1 were calculated, in a supercell of 54 atoms whose images lie 9.6 Å apart. There, at one mean-value k-point, away from Γ, VASP relaxed ten defect structures with PBEsol, and then, with r²SCAN, the best at each charge that the defect held. A relaxation stops, often at its first step in the second functional, once it is predicted to gain under 4 meV more in the first or 8 meV in the second, and that gain is counted. One that runs out of steps may have up to 50 meV left. The size correction (after Kumagai and Oba) uses a static permittivity of 7.3 to 11.9 by axis. Of two sites it is on the one that is lowest at a charge of +1, by 0.18 eV in PBEsol. Its other charges were started only there, and on another site its levels may differ.", "Aligned by the mean electrostatic potential, HSE06's valence-band top lies 0.38 eV below r²SCAN's, and its conduction-band bottom 0.21 eV above r²SCAN's, whose gap is 1.92 eV with the supercell's settings. Unless it is said below, a deep level stays put while those edges move, so its depth changes by that edge's shift.", "The charges' crossing (+1/−1) lies 1.78 eV above the valence-band top.", "At a charge of +1, it has 1 P at 2.29 Å, where S had 1 P at 2.01 Å. At a charge of −1, it has 1 Zr at 2.61 Å, 1 P at 2.86 Å and 2 S at 3.14 Å, where S had 1 P at 2.01 Å and 1 Zr at 2.61 Å, and lies 1.2 Å off the site. At a charge of 0 the defect has the localised electron. 26% of its orbital is on one P, with 23% on one Br and 17% in all on two S nearby. The P's 2 bonds to S, of 1.97 to 2.00 Å, lengthen by 0.03 Å, its bond to P, of 2.26 Å, shortens by 0.04 Å, and its bond to Br, of 2.29 Å, lengthens by 0.32 Å.", "The following capture's numbers are only for information, and aren't settled, since the energy of one of its two charges isn't. At a charge of 0 the defect can capture a hole from the valence-band top, which frees 1.68 eV. The atoms then move, by 4.9 amu^½ Å in mass-weighted distance, and give 0.71 eV to phonons, so the emission peaks at 0.96 eV. Of that relaxation, 0.09 eV is the correction for the cell's size, mostly for the ions' polarisation beyond it. The motion and its forces are only those within the cell. By the forces that set off that motion, the phonons' mean energy is 28 meV, and so the Huang–Rhys factor is 26. That makes the band 0.33 eV wide at half its height in the cold, and 0.47 eV at 300 K. The two states' parabolas cross 0.33 eV up, which is the classical barrier to capture without light. Any error in HSE06's gap passes into these energies.", "At a charge of 0 the electron is loosely trapped. In our tests such ones came out up to 1.1 eV deeper than in HSE06, so that charge's energy and levels aren't settled. That charge may be the lowest in mid-gap, so the energy there isn't settled.", "These numbers aren't settled, and are only for information. The charges that came out stable are +1, 0 and −1. With the Fermi level at the valence-band top, the formation energy came out at 1.56 eV at a charge of 0. A localised carrier's energy is from an orbital of the distorted cell without it, and moves with its band edge from r²SCAN to HSE06. Counted from the valence-band top, the runs put the level (+1/0) at 1.68 eV and the level (0/−1) at 1.88 eV. In mid-gap the formation energy came out at 1.14 eV.", "Br₂ is taken as no richer than at 1000 K and 1 bar, and all else is at 0 K. With the Fermi level less than 0.12 eV above the valence-band top its energy is below zero, so it would form until it had pushed the Fermi level back.", "Only the nearest neighbours are listed, so longer bonds may be left out. HSE06 often makes so wide a gap too narrow, by a few tenths of an eV or, in the widest, by over 2 eV, so levels may lie further from one edge or both than is given, and one just inside the true gap may be missed. The edges' error also passes into the formation energies of charged states, and of those with a shallow or localised carrier.", "Another form of this crystal is 1 meV per atom lower, so this one may be unstable to a distortion that this supercell can't hold."]}, "run_times": {"this_property": ["Our DFT code, r²SCAN single point (18 atoms, 36 k-points): 9 s on 4 vCPUs (AMD EPYC).", "Our DFT code, HSE06 single point with band energies (18 atoms, 32 k-points, bands at 2 k-points): 99 s on 16 vCPUs (AMD EPYC).", "Our DFT code, r²SCAN single point with band energies (18 atoms, 54 k-points, bands at 4 k-points): 12 s on 4 vCPUs (AMD EPYC).", "Our DFT code, r²SCAN DFPT Γ-point phonons, permittivity and Born charges with their ground state (18 atoms, 36 k-points, further k-points of its own for the field's response): 63 s on 16 vCPUs (AMD EPYC).", "pydefect, finite-size charge corrections, 26 runs: 2 to 4 s each on 4 vCPUs, summing to 79 s.", "Its runs, timed or not, include those on the perfect crystal, and any on an element, but not those behind its hull of competing phases."]}}